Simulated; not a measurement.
{"formula": "Y4RuSn", "space_group": "C2/c", "property": "Bader charges", "method": {"name": "r²SCAN, with Bader's analysis of the density", "program": "our DFT code", "known_error": "In our tests on over 100 crystals, our DFT code's and VASP's mean charges of an element differed by 0.01 e in the median, and by about 0.3 e at most, in perchlorates, where our DFT code's match a calculation with all the electrons."}, "notes": ["A Bader charge is not an oxidation state: in a salt it's usually smaller, and in an alloy it also counts how the atoms share the space.", "Our own script averages the atoms' charges, and gives any maximum of the density on a bond between two like atoms of a non-metal or metalloid to those atoms.", "Electrons between the atoms, as in an electride, count as an atom's unless the density has a maximum there.", "The values leave out spin–orbit coupling."], "caution": "The crystal's structure or ground state is in some doubt; see the notes after the results.", "structure": {"cell": {"a": 9.002, "b": 13.468, "c": 6.214, "beta": 116.83}, "sites": [["Y", "8f", 0.112, 0.1705, 0.0724], ["Y", "8f", 0.2196, 0.4323, 0.3285], ["Ru", "4e", 0, 1.0001, 0.25], ["Sn", "4e", 0, 0.6296, 0.25]], "relaxed_in": "r²SCAN", "starting_structure": "a calculated one from the Alexandria database"}, "values": {"mean_charges_e": {"Y": 1.26, "Ru": -2.64, "Sn": -2.39}, "mean_basin_volumes_Å3": {"Y": 21.8, "Ru": 33.4, "Sn": 47.5}}, "ground_state": {"method": "r²SCAN", "program": "our DFT code", "energy_above_hull_meV_per_atom": 58, "magnetic_order": "ferromagnetic", "kind_of_order_is_decided_in_this_method": false}, "notes_on_the_results": {"notes": ["The remaining notes are on the crystal's structure and ground state.", "DFT often gives a metal weak moments that the real one lacks, so this one's may not be real."]}, "run_times": {"this_property": ["Our DFT code, r²SCAN single point with Bader charges (12 atoms, 288 k-points, spin-polarised): 98 s on 16 vCPUs (AMD EPYC)."]}}